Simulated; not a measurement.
{"fragment": "CH3CH2O", "formula": "C2H5O", "covered_by": "F*, 12 in the cell, or 10.7 a nm²", "face": "Mo(110)", "about": "Part of a network of reactions for the thermal atomic layer deposition of Mo on itself. The slab was cut from the crystal at rev-vdW-DF2's lattice (a = 3.149 Å), and is 6.7 Å thick, with its lowest 50% of atoms held. In rev-vdW-DF2's tests of this slab with Cl, CO and an adatom, a finer k-mesh than the energies' moved an energy of adsorption by up to 0.03 eV (1.5%), a wider cell (where the site was the same) by 0.02 eV (0.8%), and more held layers by 0.02 eV (0.9%), where the percentages are of those energies' mean size. ", "method": "Plane-wave PAW DFT in our DFT code. rev-vdW-DF2 made the structures and vibrations, from starts that learned potentials proposed, and r²SCAN+rVV10, optB88-vdW and RPBE are single points on those structures. optB88-vdW is close kin to rev-vdW-DF2, so their agreement shows little. RPBE has no dispersion, so it binds large fragments too weakly, to the slab and to each other. A star marks what is adsorbed. Energies are electronic, with no zero-point energy unless they say so. PET-MAD ran with D3 dispersion. The slab is Mo64, with its lowest 32 atoms held, in a cell of 1.12 nm² by 25 Å, with a dipole correction. Its k-mesh is 2×2 shifted for structures and 3×3 for energies, which are extrapolated from a Gaussian smearing of 0.2 eV. Each energy had a search for lower electronic states. rev-vdW-DF2's also tested for a magnet, and the other methods have spin only where it found one. In a bond or a structure the slab's atoms are marked (s) and the layer's (l), and z is from the slab's highest atom under the layer alone. Atoms count as bonded within 1.22 times the sum of their covalent radii plus 0.1 Å, and hollows of different stacking aren't told apart. Wavenumbers are with the slab held still, so by the reduced mass the stretch of a bond to one of its atoms is too low, by up to about half where that atom is much the lighter. The layer is held still too, so the stretch of a heavy atom's bond to one of its light atoms can be several times too low. The layer's copies are spectators, and whatever the equation names is added to them. Every structure has that same count, which stay whole on the slab but are arranged anew, and its energy is taken against the layer alone, as its own search arranged it, which needn't be the lowest way. What is added can squeeze the spectators into the rest of a small cell, which can cost more than on a wide face at this coverage. Only a metal atom that is added, bare or in a complex, may bond to spectators, and not if one of its ligands is their like. Any other bond to one counts as another species, and so as another step. Whether such a layer would form, or last at a process's temperature, isn't tested here.", "the_layer_alone_in_rev-vdW-DF2": {"copies_by_their_bonds": {"F to 3 Mo": 8, "F to 2 Mo": 4}}, "known_errors": ["Against 9 binding energies of H, O and small molecules on Ru, Rh and Ir, derived from measurements, the mean absolute error was 0.33 eV (29% of the mean size) in rev-vdW-DF2, 0.49 (43%) in r²SCAN+rVV10, 0.33 (29%) in optB88-vdW and 0.29 (25%) in RPBE. In rev-vdW-DF2, all of them were too strong. RPBE's error is mostly that of NH₃ and two alkanes, which it binds too weakly or not at all. In rev-vdW-DF2, 7 differences between them of over 0.2 eV (0.61 on average) were 25% off, and 100% had the right sign. So rev-vdW-DF2 missed our pass mark (0.2 eV and 25%, with differences under 50% off and 85% right in sign). Trends between faces are barely tested. No measured case had a halogen, a precursor or a large ligand, or was on Mo or a compound.", "That check is of clean faces. Among spectators only two values were checked, water's binding among O on Ru and CO's barrier to burning among O on Rh (with 0.44 of a layer, against the measured 0.5), and the mean absolute error was 0.18 eV (20% of the mean size) in rev-vdW-DF2, 0.33 (37%) in r²SCAN+rVV10, 0.18 (21%) in optB88-vdW and 0.27 (30%) in RPBE. These are too few for a pass.", "A lower arrangement may exist. A fragment that is no step's reactant has seldom had such a start.", "Of 161 random states and tops on covered faces, a search twice as long from another seed found one lower by over 0.1 eV for 29 (18%), by 1.12 eV at most, and only a higher one for 25. It found one for 1 of the 2 that had none.", "In 14 random cases with no spin in the narrower cells, VASP's r²SCAN+rVV10 gave the saddles' heights over their two ends within 0.008 eV of this program's on average (1.0% of their mean size), and 0.04 eV at worst."], "search": "The learned potential PET-MAD relaxed 72 starts, and then 32 changes to the lowest. Some were set aside, as it broke up (5 starts). Another learned potential relaxed the lowest again. DFT relaxed 5 of the proposed structures.", "reaction": "2 CH4(g) + H2O(g) → CH3CH2O* + 2.5 H2(g)", "its_energy_eV": {"covered": {"rev-vdW-DF2": -0.11, "r²SCAN+rVV10": -0.09, "optB88-vdW": -0.25, "RPBE": 1.15, "range": "1.40 eV, 350% of their mean size (0.16 eV without RPBE)", "signs": "differ, but only by RPBE's"}, "clean": {"rev-vdW-DF2": -0.16, "r²SCAN+rVV10": -0.14, "optB88-vdW": -0.27, "RPBE": 0.97}}, "rise_from_the_clean_face_eV": {"rev-vdW-DF2": 0.05, "r²SCAN+rVV10": 0.05, "optB88-vdW": 0.02, "RPBE": 0.18, "range": "0.16 eV, of values near zero (0.03 eV without RPBE)", "signs": "too near zero to tell"}, "in_rev-vdW-DF2": {"bonded": "O to 3 Mo", "bonded_on_the_clean_face": "O to 3 Mo", "bonds_to_the_slab_Å": {"O8–Mo(s)": [2.1, 2.19, 2.2]}, "own_bonds_Å": {"C1–H2": 1.1, "C1–H3": 1.1, "C1–H4": 1.1, "C1–C5": 1.51, "C5–H6": 1.1, "C5–H7": 1.1, "C5–O8": 1.48}, "bader_charge_e": -0.49, "bader_charges_e": {"C1": 0.02, "H2": 0.02, "H3": 0.03, "H4": 0.03, "C5": 0.41, "H6": 0.05, "H7": 0.06, "O8": -1.1}, "work_function_eV": {"the_layer_alone": 5.59, "with_it": 4.98}, "wavenumbers_cm-1": "77 93 134 213 243 324 398 492 784 821 969 1076 1127 1265 1344 1364 1432 1436 1449 2949 2968 3009 3017 3043", "to_the_nearest_spectators_Å": ["H3–F(l) 2.42", "O8–F(l) 2.73", "O8–F(l) 2.77"], "structure_Å": "C1 0.00 0.00 3.43; H2 -1.00 0.30 3.07; H3 0.72 0.80 3.21; H4 -0.06 -0.11 4.52; C5 0.43 -1.32 2.85; H6 1.44 -1.62 3.17; H7 -0.28 -2.13 3.09; O8 0.49 -1.27 1.37; Mo(s) 0.46 -2.98 0.01; Mo(s) -0.77 -0.40 -0.07; Mo(s) 1.99 -0.45 -0.01; F(l) 2.28 1.24 1.40; F(l) -2.23 -1.43 1.45; F(l) 3.26 -1.34 1.43"}, "run_times": ["a search for a fragment's layers with the learned potential PET-MAD (90 atoms): 5,253 s on 16 vCPUs (AMD EPYC).", "anneals by molecular dynamics, and relaxations with a learned potential, and not DFT (76 atoms): 202 s on one shared H100.", "relaxations with a learned potential, and not DFT, 2 runs (76 to 84 atoms): 2 to 3 s each on one shared H100.", "rev-vdW-DF2 relaxation of a slab in our DFT code, 10 runs (76 to 84 atoms): 44 to 579 s each on 16 vCPUs (AMD EPYC, Intel Xeon).", "rev-vdW-DF2 single point on a slab in our DFT code, with a search for lower electronic states, 4 runs (76 to 84 atoms): 30 to 490 s each on 16 vCPUs (AMD EPYC).", "a search for a fragment's poses with the learned potential PET-MAD (72 atoms): 325 s on 16 vCPUs (AMD EPYC).", "a search for a fragment's poses among spectators with the learned potential PET-MAD (84 atoms): 336 s on 16 vCPUs (AMD EPYC).", "r²SCAN+rVV10 single point on a slab in our DFT code, with a search for lower electronic states, 2 runs (76 to 84 atoms): 131 to 470 s each on 16 vCPUs (AMD EPYC, Intel Xeon).", "optB88-vdW single point on a slab in our DFT code, with a search for lower electronic states, 2 runs (76 to 84 atoms): 52 to 248 s each on 16 vCPUs (AMD EPYC, Intel Xeon).", "RPBE single point on a slab in our DFT code, with a search for lower electronic states, 2 runs (76 to 84 atoms): 64 to 65 s each on 16 vCPUs (AMD EPYC).", "rev-vdW-DF2 force constants of an adsorbate by finite differences in our DFT code, 2 runs (84 atoms): 379 to 1,098 s each on 16 vCPUs (AMD EPYC)."]}